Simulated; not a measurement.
{"formula": "BaAgScTe2Se", "space_group": "Cmcm", "property": "relaxed structure and formation energy", "method": {"name": "r²SCAN+rVV10", "program": "dft"}, "notes": ["A learned potential took the relaxation's first steps, and DFT finished it. No distortion of lower symmetry was looked for, except any that an order of spins or orbitals brings, so the crystal may be unstable against one.", "The values with spin–orbit coupling rest on a further run, with no atom moved. All the others leave it out.", "The hull is built from a list of measured and predicted phases of these elements, in the same method. Most of those were relaxed by a learned potential and then loosely by DFT, which in a few left the potential's cell as it was.", "In our tests the cohesive energies of 22 transition metals missed by 0.4 eV per atom on average, and a compound carries its elements' errors in proportion.", "Our list of phases has no other structure of this formula, so none was compared.", "r²SCAN+rVV10 puts Cu's and Ag's filled d levels too high, so such a compound's gap is typically 0.6 to 1.1 eV too narrow, and can close.", "With spin–orbit coupling a gap in r²SCAN+rVV10 is usually too narrow, so it needn't be nearer the real one than the gap without."], "structure": {"cell": {"a": 4.347, "b": 14.564, "c": 10.768}, "sites": [["Ag", "4c", 0, 0.472, 0.25], ["Ba", "4c", 0, 0.7425, 0.25], ["Sc", "4a", 0, 0, 0], ["Te", "8f", 0, 0.3635, 0.0432], ["Se", "4c", 0, 0.0722, 0.25]], "relaxed_in": "r²SCAN+rVV10", "before_relaxation": {"source": "a calculated one from the Open Quantum Materials Database", "space_group": "Cmcm", "cell": {"a": 4.295, "b": 14.889, "c": 10.791}, "sites": [["Ag", "4c", 0, 0.4697, 0.25], ["Ba", "4c", 0, 0.7438, 0.25], ["Sc", "4a", 0, 0, 0], ["Te", "8f", 0, 0.3638, 0.0416], ["Se", "4c", 0, 0.0725, 0.25]]}}, "values": {"formation_energy_eV_per_atom": -1.455, "energy_above_hull_meV_per_atom": 46, "cohesive_energy_eV_per_atom": 4.34, "band_gap_eV": 0.78, "gap_is_direct": false, "least_direct_gap_eV": 1.05, "density_g_per_cm3": 6.08, "volume_Å3_per_atom": 28.41, "magnetic_order": "none", "formation_energy_with_spin_orbit_eV_per_atom": -1.45, "band_gap_with_spin_orbit_eV": 0.63, "least_direct_gap_with_spin_orbit_eV": 0.89, "dimensions_of_bonding": 3, "is_polar": false, "nearest_neighbours_Å": {"Ag–Se": 2.62, "Ag–Te": 2.73, "Sc–Se": 2.89, "Ba–Se": 3.3}, "neighbours": {"Ag": "2 Se at 2.62 Å, 2 Te at 2.73 Å and 4 Sc at 3.48 Å [AgSe₂Te₂ tetrahedron]", "Ba": "2 Se at 3.30 Å and 6 Te (2 at 3.51 and 4 at 3.58 Å)", "Sc": "2 Se at 2.89 Å, 4 Te at 2.98 Å and 4 Ag at 3.48 Å [ScSe₂Te₄ octahedron, angles 84 to 96°]", "Te": "1 Ag at 2.73 Å, 2 Sc at 2.98 Å and 3 Ba (1 at 3.51 and 2 at 3.58 Å)", "Se": "2 Ag at 2.62 Å (112° apart), 2 Sc at 2.89 Å and 2 Ba at 3.30 Å"}, "shortest_distances_of_other_pairs_Å": {"Ag–Ba": 3.94}, "lowest_mixture_of_other_formulas": [{"formula": "BaAgScTe3", "space_group": "Pnma", "share_of_atoms": 0.5, "formation_energy_eV_per_atom": -1.371, "structure_is_from": "OQMD"}, {"formula": "BaSc2Se4", "space_group": "Pnma", "share_of_atoms": 0.292, "formation_energy_eV_per_atom": -2.143, "structure_is_by_analogy": true}, {"formula": "BaAg2Te2", "space_group": "Pnma", "share_of_atoms": 0.208, "formation_energy_eV_per_atom": -0.917, "structure_is_from": "the Materials Project"}], "energy_above_that_mixture_meV_per_atom": 46}, "notes_on_the_results": {"notes": ["Through its 2 Te and 2 Se, Ag shares edges with 3 Ba and 4 Sc, and corners with 2 Ag (Ag–Se–Ag 112°) and 4 Ba. Through its 6 Te and 2 Se, Ba shares faces with 2 Ba, edges with 3 Ag, 4 Ba and 6 Sc, and corners with 4 Ag and 4 Sc. Through its 4 Te and 2 Se, Sc shares edges with 4 Ag, 6 Ba and 2 Sc, and corners with 4 Ba and 2 Sc (Sc–Se–Sc 137°).", "The formation energy is relative to fcc Ag, bcc Ba, hcp Sc (ferromagnetic in r²SCAN+rVV10, unlike the real metal; the moments lower that metal by about 40 meV per Sc atom), trigonal Te and trigonal Se.", "No moments survive from a start with parallel spins.", "The band gap is indirect, from Γ to the zone-boundary point k = (0, 1, 0). The least direct gap lies at Γ. Here k is in the reciprocal axes of the conventional cell."], "on_the_method": {"known_error": "On compounds with a large volume per atom in our tests, it missed measured formation enthalpies by 0.06 eV per atom and volumes by 1.7% on average. Its competing phases and elements may have used any of our builds. Put on one zero, their energies agreed within 0.13 meV per atom in nine of ten, but about one magnetic run in fifty ended in another state."}}, "run_times": {"relaxation_and_ground_state": ["The learned potential PET-MAD, first guess at the structure, which DFT may not use (12 atoms): 14 s on 4 vCPUs (AMD EPYC).", "r²SCAN+rVV10 single point, 3 runs (12 atoms): from 15 s (48 k-points) to 20 s (120 k-points) on 4 vCPUs (AMD EPYC), summing to 55 s.", "r²SCAN+rVV10 single point (12 atoms, 160 k-points): 10 s on 16 vCPUs (AMD EPYC).", "r²SCAN+rVV10 relaxation (12 atoms, 81 k-points, 6 steps): 13 s on 16 vCPUs (AMD EPYC).", "r²SCAN+rVV10 single point with band energies (12 atoms, 80 k-points, bands at 101 k-points): 17 s on 16 vCPUs (AMD EPYC).", "r²SCAN+rVV10 single point with band energies (12 atoms, 80 k-points, bands at 18 k-points): 20 s on 4 vCPUs (AMD EPYC).", "r²SCAN+rVV10+SOC single point with band energies, 2 runs (12 atoms, 48 k-points): 17 s (bands at 11 k-points) and 18 s (with a search for the band edges over many further k-points) on 16 vCPUs (AMD EPYC).", "Together these used 26 vCPU-minutes."]}}